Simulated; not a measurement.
{"material": "P4/mmm CoPt(001) on Fm-3m Au(100)", "family": "joints between two conductors", "design": {"substrate": "Au", "film": "CoPt", "fit": 1}, "method": "One abrupt interface between two stoichiometric slabs in vacuum, at 0 K, with the film strained to the substrate. Indices are on the axes of each space group's standard setting. Each crystal was relaxed beforehand in r²SCAN+rVV10 in VASP. The learned potential PET-MAD ranked its faces and endings, and with D3 chose the arrangement, and but for magnetic metals and some other magnets set the film's thinning and inner displacements and each slab's far face, which DFT holds as they are. r²SCAN+rVV10 in our DFT code (PAW, 480 eV, dipole correction) relaxed up to 6 Å on each side of the interface, and the same atoms of each slab alone, for up to three pairs of endings. The values are those of the pair with the highest work of separation less the cost of its two cuts, which is the potential's less what the bare slabs gain in DFT.", "check_against_measurements": {"summary": "The works were compared with published values for 30 pairs. The 6 pairs of solid elements, whose values rest on estimated surface energies, were 0.27 J/m² off (root mean square), but the 24 of a metal on a carbide, nitride or boride, mostly measured as liquid drops and then raised by 28% (the median by which the solid metals' calculated surface energies exceed their liquids' measured surface tensions), were 1.3 J/m² too high on average, and their differences hardly beat predicting none (1.15 against 1.26 J/m²). The work functions of 41 faces, nearly all of elements, were 0.31 eV off, and 0.11 eV too low on average. Works between other compounds, and the distance, are unchecked. About a fifth of the library was added after this comparison: most of its magnets, ordered alloys and semimetals, every crystal of over 24 atoms, and those with Pr, Nd or a noble gas.", "properties": {"work of separation": {"bar": "missed, with an error in a change of 1.18 J/m², against a bar of 0.45 and 1.44 for predicting no change", "least_change_taken_as_resolved": "1.45 J/m²"}, "contact potential": {"bar": "missed, with an error in a change of 0.41 eV, against a bar of 0.30 and 0.82 for predicting no change", "least_change_taken_as_resolved": "0.45 eV"}}}, "warnings": ["Nothing tests how far the two crystals would react in time, or whether this interface could be grown. Other faces, endings or oxygen contents can give very different values."], "substrate": {"formula": "Au", "space_group": "Fm-3m", "lattice_lengths_A": [4.112, 4.112, 4.112], "face": "(100)", "cells_in_the_ending": 1, "outer_planes_before_relaxing": "Au, Au at 2.1 Å", "bare_work_function_eV": 5.14}, "film": {"formula": "CoPt", "space_group": "P4/mmm", "lattice_lengths_A": [2.672, 2.672, 3.711], "face": "(001)", "cells_in_the_ending": 1, "outer_planes_before_relaxing": "Co, Pt at 1.9 Å", "on_the_relaxed_bare_face": "each element's outermost atom lies at a depth of 0.0 Å for Co and 1.9 Å for Pt", "note": "The lattice lengths are the unstrained crystal's, and the bare levels the strained film's.", "bare_work_function_eV": 4.55}, "fit": "5 cells of CoPt(001) on 4 of Au(100), with [2-10] along [011], in 33.8 Å² and 64 atoms; the film is strained by −2.7% and −2.7% in the plane and +2.9% along its normal", "values": {"work_of_separation_J_per_m2": 3.54, "shortest_distance_across_A": 2.55, "contact_potential_eV": -0.59}, "standard_errors": {}, "definitions": {"work_of_separation_J_per_m2": "The energy to part the interface into two relaxed slabs, with the film still strained.", "shortest_distance_across_A": "The shortest distance between an atom of the substrate and one of the film.", "contact_potential_eV": "The film's work function less the substrate's, on the bare faces that join."}, "search": ["the learned potential PET-MAD, with D3's dispersion, relaxed 32 placings of 2 pairs of endings, and has a work of separation of 3.93 J/m² for this one", "CoPt ends, before relaxing and in one cell of its face, in Co, Pt at 1.9 Å", "the potential has no spin, and was given Ni in place of Co", "in the search, ferromagnetic CoPt kept its bulk's structure throughout"], "other_endings": ["in the same DFT with CoPt ending in Pt, Co at 1.9 Å, which ranks 0.67 J/m² behind: contact potential +0.07 eV and work of separation 2.84 J/m², with a bare work function of 5.22 eV for CoPt and Pt–Au nearest across (its joined cell's furthest atom, of Au, moved 0.56 Å)"], "bonding": "shortest distance across 2.55 Å (Co–Au, the film's atom first); contacts within 1.17 times their covalent radii and 0.7 Å of both atoms' shortest: Co–Au 47.3 per nm² at 2.55–2.96 Å", "structure": {"cell_A": [[5.815, 0.0, 0.0], [0.0, 5.815, 0.0], [0.0, 0.0, 40.32]], "symbols": "Au Au Au Au Au Au Au Au Au Au Au Au Au Au Au Au Au Au Au Au Au Au Au Au Pt Co Pt Co Pt Co Pt Co Pt Co Pt Co Pt Co Pt Co Pt Co Pt Co Pt Co Pt Co Pt Co Pt Co Pt Co Pt Co Pt Co Pt Co Pt Co Pt Co", "substrate_atoms": 24, "positions_from_the_learned_potential_A": [[1.46, 1.45, 7.28], [0.0, 5.81, 9.31], [1.46, 1.46, 11.38], [5.81, 0.0, 13.44], [1.46, 1.46, 15.37], [5.47, 5.29, 17.7], [1.46, 4.35, 7.28], [0.0, 2.9, 9.31], [1.46, 4.36, 11.38], [0.01, 2.89, 13.44], [1.46, 4.36, 15.58], [0.54, 2.56, 17.7], [4.36, 1.45, 7.28], [2.91, 5.81, 9.31], [4.37, 1.46, 11.38], [2.92, 0.02, 13.44], [4.37, 1.45, 15.84], [2.38, 0.36, 17.71], [4.36, 4.35, 7.28], [2.91, 2.9, 9.31], [4.37, 4.36, 11.38], [2.93, 2.91, 13.44], [4.37, 4.35, 15.37], [3.26, 3.44, 17.71], [3.21, 3.78, 33.04], [3.79, 5.52, 31.13], [3.21, 3.78, 29.22], [3.79, 5.52, 27.31], [3.21, 3.78, 25.4], [3.79, 5.52, 23.49], [3.21, 3.78, 21.58], [3.79, 5.52, 19.67], [4.37, 1.45, 33.04], [4.95, 3.2, 31.13], [4.37, 1.45, 29.22], [4.95, 3.2, 27.31], [4.37, 1.45, 25.4], [4.95, 3.2, 23.49], [4.37, 1.45, 21.58], [4.95, 3.2, 19.67], [0.88, 2.62, 33.04], [1.47, 4.36, 31.13], [0.88, 2.62, 29.22], [1.47, 4.36, 27.31], [0.88, 2.62, 25.4], [1.47, 4.36, 23.49], [0.88, 2.62, 21.58], [1.47, 4.36, 19.67], [2.05, 0.29, 33.04], [2.63, 2.04, 31.13], [2.05, 0.29, 29.22], [2.63, 2.04, 27.31], [2.05, 0.29, 25.4], [2.63, 2.04, 23.49], [2.05, 0.29, 21.58], [2.63, 2.04, 19.67], [5.54, 4.94, 33.04], [0.3, 0.87, 31.13], [5.54, 4.94, 29.22], [0.3, 0.87, 27.31], [5.54, 4.94, 25.4], [0.3, 0.87, 23.49], [5.54, 4.94, 21.58], [0.3, 0.87, 19.67]], "relaxed_positions_A": [[1.46, 1.45, 7.28], [0.0, 5.81, 9.31], [1.46, 1.46, 11.38], [5.81, 0.01, 13.42], [1.46, 1.46, 15.34], [5.47, 5.31, 17.68], [1.46, 4.35, 7.28], [0.0, 2.9, 9.31], [1.46, 4.36, 11.38], [0.01, 2.9, 13.42], [1.46, 4.36, 15.56], [0.51, 2.55, 17.68], [4.36, 1.45, 7.28], [2.91, 5.81, 9.31], [4.37, 1.46, 11.38], [2.92, 0.02, 13.42], [4.37, 1.45, 15.77], [2.41, 0.36, 17.68], [4.36, 4.35, 7.28], [2.91, 2.9, 9.31], [4.37, 4.36, 11.38], [2.93, 2.91, 13.42], [4.37, 4.36, 15.34], [3.27, 3.41, 17.68], [3.21, 3.78, 33.04], [3.79, 5.52, 31.13], [3.21, 3.78, 29.22], [3.79, 5.52, 27.31], [3.21, 3.78, 25.4], [3.79, 5.52, 23.5], [3.2, 3.77, 21.59], [3.82, 5.49, 19.7], [4.37, 1.45, 33.04], [4.96, 3.2, 31.13], [4.37, 1.45, 29.22], [4.96, 3.2, 27.31], [4.37, 1.45, 25.4], [4.95, 3.2, 23.5], [4.37, 1.45, 21.57], [4.92, 3.23, 19.71], [0.88, 2.62, 33.04], [1.47, 4.36, 31.13], [0.88, 2.62, 29.22], [1.47, 4.36, 27.31], [0.88, 2.62, 25.4], [1.47, 4.36, 23.49], [0.88, 2.62, 21.59], [1.46, 4.36, 19.6], [2.05, 0.29, 33.04], [2.63, 2.04, 31.13], [2.05, 0.29, 29.22], [2.63, 2.04, 27.31], [2.05, 0.29, 25.4], [2.63, 2.03, 23.5], [2.05, 0.29, 21.59], [2.6, 2.01, 19.71], [5.54, 4.94, 33.04], [0.3, 0.87, 31.13], [5.54, 4.94, 29.22], [0.3, 0.87, 27.31], [5.54, 4.94, 25.4], [0.3, 0.87, 23.5], [5.54, 4.95, 21.59], [0.33, 0.9, 19.7]], "largest_force_eV_per_A": 0.051}, "run_times": ["structure search with the learned potential PET-MAD and D3 (64 atoms): 98 s on 16 vCPUs (AMD EPYC).", "r²SCAN+rVV10 relaxation of a slab in our DFT code, 3 runs (24 to 64 atoms): 25 to 2,239 s each on 16 vCPUs (AMD EPYC).", "r²SCAN+rVV10 single point of a slab in our DFT code, 5 runs (24 to 64 atoms): 15 to 1,611 s each on 16 vCPUs (AMD EPYC, Intel Xeon).", "r²SCAN+rVV10 relaxation of a slab in our DFT code, 2 runs (40 atoms): 258 to 386 s each on 16 vCPUs (AMD EPYC)."]}